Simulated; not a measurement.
{"formula": "Mo2O2(PO4)(P2O7)", "space_group": "Cc", "property": "effective masses", "method": {"name": "r²SCAN+U without spin–orbit coupling or phonons, as the bare bands' conductivity masses, averaged over each edge's carriers at 300 K", "program": "The DFT code and BoltzTraP2 26.3.1"}, "notes": ["A carrier's mass is the harmonic mean over directions.", "The distance to the next band is the least at one k-point, among the states within 0.1 eV of the edge.", "A density-of-states mass is that of one band with both spins which would hold as many carriers.", "The moments are held in their order, which a real crystal may have lost at 300 K. Another order, even of nearly the same energy, can halve or double a heavy mass.", "Values are capped at 50 mₑ. A heavier mass is only rough, and the interpolation's noise can make it far too light.", "These masses can depend strongly on the U, and with the same U two codes differed by a quarter in one of our tests. Real carriers in such a crystal may hop as small polarons, which are left out.", "Coordinates of k are in the reciprocal axes of the conventional cell.", "The remaining notes are on the crystal's structure and ground state.", "The gap in r²SCAN+U may be too narrow, but a U on Mo or W can also open a gap in a crystal that is really a metal.", "r²SCAN+U can choose the wrong magnetic order, or give one to a crystal that really has none.", "A U can give moments to a compound with one d electron that really has none, as it does the metal SrVO₃, and VO₂, whose ions really pair."], "caution": "Some of these results are doubtful; see the notes after them.", "structure": {"cell": {"a": 10.659, "b": 14.664, "c": 8.836, "beta": 126.01}, "sites": [["Mo", "4a", 0, 0.0895, 0], ["Mo", "4a", 0.0079, 0.4092, 0.6561], ["P", "4a", 0.1992, 0.2123, 0.8934], ["P", "4a", 0.253, 0.4921, 0.5808], ["P", "4a", 0.3075, 0.2107, 0.2693], ["O", "4a", 0.0819, 0.1405, 0.8579], ["O", "4a", 0.0908, 0.0099, 0.557], ["O", "4a", 0.1199, 0.4317, 0.5518], ["O", "4a", 0.1433, 0.2811, 0.7434], ["O", "4a", 0.1673, 0.1603, 0.232], ["O", "4a", 0.1811, 0.4506, 0.9004], ["O", "4a", 0.2517, 0.2648, 0.0806], ["O", "4a", 0.3061, 0.4461, 0.245], ["O", "4a", 0.3501, 0.1636, 0.9463], ["O", "4a", 0.3786, 0.2778, 0.4242], ["O", "4a", 0.3805, 0.4319, 0.6099], ["O", "4a", 0.4097, 0.0065, 0.5937], ["O", "4a", 0.4262, 0.1411, 0.2891]], "relaxed_in": "r²SCAN+U (U = 2.7 eV on Mo)", "starting_structure": "a calculated one from the Alexandria database"}, "values": {"electron_mass_mₑ": "over 50", "electron_masses_by_direction_mₑ": {"at 7° from c": 50, "at 7° from the normal to the bc plane": "over 50", "along b": "over 50"}, "electron_density_of_states_mass_mₑ": 13, "effective_density_of_conduction_states_at_300_K_per_cm3": 1.1e+21, "conduction_bottom_at": "Γ", "distance_to_the_next_conduction_band_of_its_spin_eV": 0.0, "distance_to_the_conduction_bottom_of_the_other_spin_eV": 0.07, "hole_mass_mₑ": 15, "hole_masses_by_direction_mₑ": {"at 13° from the normal to the bc plane": 6.5, "at 13° from c": 24, "along b": "over 50"}, "hole_density_of_states_mass_mₑ": 7.7, "effective_density_of_valence_states_at_300_K_per_cm3": 5.4e+20, "valence_top_at": "near k = (0.51, 0.03, −0.11)", "distance_to_the_next_valence_band_of_its_spin_eV": 0.0, "distance_to_the_valence_top_of_the_other_spin_eV": 1.05}, "ground_state": {"method": "r²SCAN+U", "program": "dft", "energy_above_hull_meV_per_atom": 10, "magnetic_order": "ferromagnetic", "kind_of_order_is_decided_in_this_method": false}, "notes_on_the_results": {"notes": ["Electrons, whose edge lies at Γ: 49.5 mₑ at 7° from c, 82 at 7° from the normal to the bc plane and 150 along b, with a harmonic mean of 77. Their density-of-states mass, that of one band with both spins which would hold as many carriers as all their valleys do, is 12.6 mₑ. At the edge's own wavevector, the next band of its spin lies 0.08 eV higher. Among the states within 0.1 eV of the edge, that vertical distance falls to zero. The other spin's edge lies about 0.07 eV higher.", "Holes, whose edge lies at a point near k = (0.51, 0.03, −0.11): 6.49 mₑ at 13° from the normal to the bc plane, 24.2 at 13° from c and 88 along b, with a harmonic mean of 14.5. Their density-of-states mass, that of one band with both spins which would hold as many carriers as all their valleys do, is 7.74 mₑ. At the edge's own wavevector, the next band of its spin lies 0.14 eV lower. Among the states within 0.1 eV of the edge, that vertical distance falls to zero. The other spin's edge lies about 1.05 eV lower.", "HSE06 puts the valence top at zone-boundary point k = (0.5, 0.5, 0), so the holes' masses may differ from these.", "The remaining notes are on the crystal's structure and ground state.", "The crystal lies 10 meV per atom above another structure of this formula, one from the Materials Project in space group P2_1/c.", "The magnetic order is undecided, since the lowest states are too close to rank with confidence."], "on_the_method": {"known_error": "We have no test on magnets or on bands as narrow as its electrons' and holes', whose masses depend strongly on the functional and the U, and whose real carriers often hop as small polarons."}}, "run_times": {"this_property": ["r²SCAN+U single point with band energies, 6 runs (36 atoms, 80 k-points, spin-polarised): from 48 s (bands at 1 k-point) to 4.4 min (bands at 320 k-points) on 16 vCPUs (AMD EPYC), summing to 15 min.", "BoltzTraP2, band interpolation and Boltzmann transport (36 atoms, 6 bands, 211 irreducible k-points): 4 s on 4 vCPUs (Intel Xeon).", "Together these used 3.9 vCPU-hours."]}}